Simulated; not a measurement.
{"formula": "Cu2VO5", "space_group": "Pnnm", "property": "lattice thermal conductivity", "of": {"temperature_K": 300}, "method": {"name": "harmonic phonons by finite displacements in r²SCAN", "program": "Our DFT code for the forces and phonopy 4.13 for the interpolation, with our own scripts for the force constants and sums", "known_error": "In our tests of r²SCAN, 11 of 136 crystals with a measured structure had an imaginary mode, and in 7 crystals whose lowest mode was at 20i to 73i cm⁻¹, VASP's lay within 9 cm⁻¹ of it."}, "notes": ["The remaining notes are on the crystal's structure and ground state.", "r²SCAN can choose the wrong magnetic order, or give one to a crystal that really has none."], "caution": "Some of these results are doubtful; see the notes after them.", "structure": {"cell": {"a": 8.072, "b": 9.13, "c": 5.629}, "sites": [["Cu", "4e", 0, 0, 0.248], ["Cu", "4g", 0.3557, 0.1005, 0], ["V", "4g", 0.2685, 0.7449, 0], ["O", "4g", 0.1259, 0.07, 0], ["O", "4g", 0.3705, 0.5712, 0], ["O", "4g", 0.4069, 0.8947, 0], ["O", "8h", 0.1501, 0.7548, 0.2415]], "relaxed_in": "r²SCAN", "starting_structure": "a calculated one from the Alexandria database"}, "values": {"conductivity_W_per_m_K": null}, "ground_state": {"method": "r²SCAN", "program": "our DFT code", "energy_above_hull_meV_per_atom": 53, "magnetic_order": "antiferromagnetic"}, "notes_on_the_results": {"notes": ["No conductivity was calculated, since the Boltzmann equation needs every phonon to be real.", "There are imaginary modes at 8 of the 8 wavevectors that were calculated. The lowest calculated mode is 109i cm⁻¹ at Γ. It has 68% of its kinetic energy on O and 32% on Cu. O moves furthest. So the crystal would distort at 0 K, unless zero-point motion prevents it. Heat can make such a structure stable, which harmonic phonons can't show.", "The remaining notes are on the crystal's structure and ground state.", "Without a U, the gap in r²SCAN of a compound with moments on an open d shell can be several times too narrow."]}, "run_times": {"this_property": ["Our DFT code, r²SCAN single point, 126 runs (spin-polarised): from 1.8 min (32 atoms, 192 k-points) to 9.9 min (64 atoms, 96 k-points) on 16 vCPUs, summing to 11 h.", "Our DFT code, PBEsol+U single point, 2 runs (32 atoms, 24 k-points, spin-polarised): 35 to 43 s each on 4 vCPUs (AMD EPYC).", "Our DFT code, PBEsol+U single point, 2 runs (32 atoms, spin-polarised): 42 s (96 k-points) and 42 s (90 k-points) on 16 vCPUs (AMD EPYC).", "Our DFT code, PBEsol+U search for the lowest filling of the orbitals (32 atoms, 8 k-points, spin-polarised, light settings): 9.2 min on 4 vCPUs (AMD EPYC).", "Our DFT code, PBEsol+U relaxation (32 atoms, 54 k-points, spin-polarised, 7 steps): 50 s on 16 vCPUs (AMD EPYC).", "Our DFT code, PBEsol+U single point with band energies, 3 runs (32 atoms, 90 k-points, spin-polarised): from 41 s (bands at 7 k-points) to 90 s (bands at 88 k-points) on 16 vCPUs (AMD EPYC), summing to 3.2 min.", "Our DFT code, PBEsol+U DFPT permittivity and Born charges with their ground state (32 atoms, 90 k-points, 360-point k-mesh for the field's response in a reduced basis, spin-polarised): 17 min on 32 vCPUs (AMD EPYC).", "phonopy, phonon spectrum and thermal properties from given force constants (32 atoms): 14 s on 4 vCPUs (Intel Xeon).", "phonopy, phonon density of states from given force constants (32 atoms): 2 s on 4 vCPUs (Intel Xeon).", "Together these used 190 vCPU-hours."]}}